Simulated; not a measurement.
{"fragment": "I", "formula": "I", "covered_by": "C2H5*, 6 in the cell, or 5.9 a nm²", "face": "Ru(0001)", "about": "Part of a network of reactions for the thermal atomic layer deposition of Ru on itself. The slab was cut from the crystal at rev-vdW-DF2's lattice (a = 2.711, c = 4.276 Å), and is 6.4 Å thick, with its lowest 50% of atoms held. In rev-vdW-DF2's tests of this slab with Cl, CO and an adatom, a finer k-mesh than the energies' moved an energy of adsorption by up to 0.01 eV (0.5%), a wider cell (where the site was the same) by 0.01 eV (0.6%), and more held layers by 0.07 eV (3.3%), where the percentages are of those energies' mean size.", "method": "Plane-wave PAW DFT in our DFT code. rev-vdW-DF2 made the structures and vibrations, from starts that learned potentials proposed, and r²SCAN+rVV10, optB88-vdW and RPBE are single points on those structures. optB88-vdW is close kin to rev-vdW-DF2, so their agreement shows little. RPBE has no dispersion, so it binds large fragments too weakly, to the slab and to each other. A star marks what is adsorbed. Energies are electronic, with no zero-point energy unless they say so. PET-MAD ran with D3 dispersion. The slab is Ru64, with its lowest 32 atoms held, in a cell of 1.02 nm² by 25 Å, with a dipole correction. Its k-mesh is 2×2 shifted for structures and 3×3 shifted for energies, which are extrapolated from a Gaussian smearing of 0.2 eV. Each energy had a search for lower electronic states. rev-vdW-DF2's also tested for a magnet, and the other methods have spin only where it found one. In a bond or a structure the slab's atoms are marked (s) and the layer's (l), and z is from the slab's highest atom under the layer alone. Atoms count as bonded within 1.22 times the sum of their covalent radii plus 0.1 Å, and hollows of different stacking aren't told apart. Wavenumbers are with the slab held still, so by the reduced mass the stretch of a bond to one of its atoms is too low, by up to about half where that atom is much the lighter. The layer is held still too, so the stretch of a heavy atom's bond to one of its light atoms can be several times too low. The layer's copies are spectators, and whatever the equation names is added to them. Every structure has that same count, which stay whole on the slab but are arranged anew, and its energy is taken against the layer alone, as its own search arranged it, which needn't be the lowest way. What is added can squeeze the spectators into the rest of a small cell, which can cost more than on a wide face at this coverage. Only a metal atom that is added, bare or in a complex, may bond to spectators, and not if one of its ligands is their like. Any other bond to one counts as another species, and so as another step. Whether such a layer would form, or last at a process's temperature, isn't tested here.", "the_layer_alone_in_rev-vdW-DF2": {"copies_by_their_bonds": {"C to 3 Ru; H to 1 Ru": 2, "C to 1 Ru": 2, "C to 3 Ru; H to 1 Ru (×2)": 1, "C to 2 Ru; H to 1 Ru": 1}}, "known_errors": ["Against 9 binding energies of H, O and small molecules on Ru, Rh and Ir, derived from measurements, the mean absolute error was 0.33 eV (29% of the mean size) in rev-vdW-DF2, 0.49 (43%) in r²SCAN+rVV10, 0.33 (29%) in optB88-vdW and 0.29 (25%) in RPBE. In rev-vdW-DF2, all of them were too strong. RPBE's error is mostly that of NH₃ and two alkanes, which it binds too weakly or not at all. In rev-vdW-DF2, 7 differences between them of over 0.2 eV (0.61 on average) were 25% off, and 100% had the right sign. So rev-vdW-DF2 missed our pass mark (0.2 eV and 25%, with differences under 50% off and 85% right in sign). Trends between faces are barely tested. No measured case had a halogen, a precursor or a large ligand, or was on Mo or a compound.", "That check is of clean faces. Among spectators only two values were checked, water's binding among O on Ru and CO's barrier to burning among O on Rh (with 0.44 of a layer, against the measured 0.5), and the mean absolute error was 0.18 eV (20% of the mean size) in rev-vdW-DF2, 0.33 (37%) in r²SCAN+rVV10, 0.18 (21%) in optB88-vdW and 0.27 (30%) in RPBE. These are too few for a pass.", "A lower arrangement may exist. A fragment that is no step's reactant has seldom had such a start.", "Of 161 random states and tops on covered faces, a search twice as long from another seed found one lower by over 0.1 eV for 29 (18%), by 1.12 eV at most, and only a higher one for 25. It found one for 1 of the 2 that had none.", "In 14 random cases with no spin in the narrower cells, VASP's r²SCAN+rVV10 gave the saddles' heights over their two ends within 0.008 eV of this program's on average (1.0% of their mean size), and 0.04 eV at worst."], "search": "The learned potential PET-MAD relaxed 72 starts, and then 32 changes to the lowest. Some were set aside, as it bonded to a spectator (1 start). Another learned potential relaxed the lowest again. DFT relaxed 5 of the proposed structures.", "reaction": "I(g) → I*", "its_energy_eV": {"covered": {"rev-vdW-DF2": -2.92, "r²SCAN+rVV10": -3.02, "optB88-vdW": -2.89, "RPBE": -2.0, "range": "1.02 eV, 38% of their mean size (0.13 eV without RPBE)", "signs": "agree"}, "clean": {"rev-vdW-DF2": -3.7, "r²SCAN+rVV10": -3.9, "optB88-vdW": -3.61, "RPBE": -2.98}}, "rise_from_the_clean_face_eV": {"rev-vdW-DF2": 0.79, "r²SCAN+rVV10": 0.88, "optB88-vdW": 0.72, "RPBE": 0.97, "range": "0.25 eV, 30% of their mean size (0.16 eV without RPBE)", "signs": "agree"}, "in_rev-vdW-DF2": {"bonded": "I to 3 Ru", "bonded_on_the_clean_face": "I to 3 Ru", "bonds_to_the_slab_Å": {"I1–Ru(s)": [2.72, 2.74, 2.81]}, "bader_charge_e": -0.2, "work_function_eV": {"the_layer_alone": 3.65, "with_it": 3.87}, "wavenumbers_cm-1": "73 84 127", "to_the_nearest_spectators_Å": ["I1–H(l) 2.78", "I1–H(l) 2.91", "I1–H(l) 2.97"], "structure_Å": "I1 0.00 0.00 2.18; Ru(s) 0.00 -1.65 -0.09; Ru(s) -1.35 0.69 -0.08; Ru(s) 1.36 0.69 -0.10; H(l) -2.17 -1.44 3.17; H(l) 1.82 -2.06 3.12; H(l) 2.33 1.84 2.35"}, "run_times": ["a search for a fragment's layers with the learned potential PET-MAD (141 atoms): 2,943 s on 16 vCPUs (AMD EPYC).", "anneals by molecular dynamics, and relaxations with a learned potential, and not DFT (106 atoms): 96 s on one shared H100.", "relaxations with a learned potential, and not DFT, 2 runs (106 to 107 atoms): 2 s each on one shared H100.", "rev-vdW-DF2 relaxation of a slab in our DFT code, 9 runs (106 to 107 atoms): 75 to 332 s each on 16 vCPUs (AMD EPYC, Intel Xeon).", "rev-vdW-DF2 single point on a slab in our DFT code, with a search for lower electronic states, 3 runs (106 to 107 atoms): 28 to 579 s each on 16 vCPUs (AMD EPYC, Intel Xeon).", "a search for a fragment's poses with the learned potential PET-MAD (65 atoms): 50 s on 16 vCPUs (AMD EPYC).", "a search for a fragment's poses among spectators with the learned potential PET-MAD (107 atoms): 504 s on 16 vCPUs (AMD EPYC).", "r²SCAN+rVV10 single point on a slab in our DFT code, with a search for lower electronic states, 2 runs (106 to 107 atoms): 183 to 546 s each on 16 vCPUs (AMD EPYC, Intel Xeon).", "optB88-vdW single point on a slab in our DFT code, with a search for lower electronic states, 2 runs (106 to 107 atoms): 52 to 88 s each on 16 vCPUs (AMD EPYC).", "RPBE single point on a slab in our DFT code, with a search for lower electronic states, 2 runs (106 to 107 atoms): 40 to 61 s each on 16 vCPUs (AMD EPYC, Intel Xeon).", "rev-vdW-DF2 force constants of an adsorbate by finite differences in our DFT code (107 atoms): 215 s on 16 vCPUs (Intel Xeon)."]}